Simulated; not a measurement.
{"formula": "HfFe6Ge6", "space_group": "Immm", "property": "Bader charges", "method": {"name": "r²SCAN, with Bader's analysis of the density", "program": "our DFT code", "known_error": "In our tests on over 100 crystals, our DFT code's and VASP's mean charges of an element differed by 0.01 e in the median, and by about 0.3 e at most, in perchlorates, where our DFT code's match a calculation with all the electrons."}, "notes": ["Sites are numbered by element in the order of the structure's list, and are given only where an element's atoms differ by 0.05 e or more.", "A Bader charge is not an oxidation state: in a salt it's usually smaller, and in an alloy it also counts how the atoms share the space.", "Our own script averages the atoms' charges, and gives any maximum of the density on a bond between two like atoms of a non-metal or metalloid to those atoms.", "Electrons between the atoms, as in an electride, count as an atom's unless the density has a maximum there.", "The values leave out spin–orbit coupling.", "The remaining notes are on the crystal's structure and ground state.", "r²SCAN puts the magnetic metals Cr, Fe and Co too low in energy beside many of their compounds, so one that has been made can seem unstable, most of all where that element is among its competing phases.", "r²SCAN can give a metal moments that are too large, or that the real one lacks, and can choose the wrong order."], "caution": "The crystal's structure or ground state is in some doubt; see the notes after the results.", "structure": {"cell": {"a": 5.071, "b": 8.08, "c": 8.775}, "sites": [["Hf", "2a", 0, 0, 0], ["Fe", "4h", 0, 0.2456, 0.5], ["Fe", "8k", 0.25, 0.25, 0.25], ["Ge", "4g", 0, 0.3411, 0], ["Ge", "4i", 0, 0, 0.3299], ["Ge", "4j", 0.5, 0, 0.1614]], "relaxed_in": "r²SCAN", "starting_structure": "a calculated one from the Alexandria database"}, "values": {"mean_charges_e": {"Hf": 1.57, "Fe": 0.15, "Ge": -0.42}, "charges_of_unlike_sites_e": {"Ge1": -0.38, "Ge2": -0.33, "Ge3": -0.53}, "mean_basin_volumes_Å3": {"Hf": 13.9, "Fe": 11.3, "Ge": 16.3}}, "ground_state": {"method": "r²SCAN", "program": "our DFT code", "energy_above_hull_meV_per_atom": 17, "magnetic_order": "antiferromagnetic"}, "notes_on_the_results": {"notes": ["The remaining notes are on the crystal's structure and ground state.", "The crystal lies 17 meV per atom above another structure of this formula, a measured one (COD 1008889) in space group P6/mmm."]}, "run_times": {"this_property": ["Our DFT code, r²SCAN single point with Bader charges (26 atoms, 270 k-points, spin-polarised): 84 s on 16 vCPUs (AMD EPYC)."]}}